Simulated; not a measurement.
{"formula": "LaCoGe3", "space_group": "I4mm", "property": "sound speeds, the Debye temperature, and rough estimates of the thermal conductivity", "method": {"name": "Christoffel's equation for sound, starting from the crystal as relaxed in optB86b-vdW", "program": "VASP 6.6.1", "run_in": "optB86b-vdW", "by_quantity": ["Debye temperature, longitudinal speed of sound, transverse speed of sound: optB86b-vdW, from the elastic constants"], "in_general": "The elastic constants, from strained cells in the ground state's own method, give the speeds and the Debye temperature. Cahill's model gives the conductivity of a glass, and Slack's formula a rough one for the crystal, with no scattering calculated and the anharmonicity guessed from Poisson's ratio. In our test on 51 measured crystals, with r²SCAN's elastic constants, Slack's was typically off by a factor of 2.6, either way. The ground state's own program gives the stresses. Our own scripts fit the elastic constants to them, and apply the published formulas."}, "structure": {"cell": {"a": 4.339, "c": 9.844}, "sites": [["La", "2a", 0, 0, 0], ["Co", "2a", 0, 0, 0.3347], ["Ge", "2a", 0, 0, 0.5676], ["Ge", "4b", 0, 0.5, 0.2424]], "relaxed_in": "optB86b-vdW", "starting_structure": "a measured one from the Crystallography Open Database"}, "values": {"longitudinal_sound_speed_of_a_polycrystal_in_km/s": 4.85, "shear_sound_speed_of_a_polycrystal_in_km/s": 2.75, "Debye_mean_of_the_sound_speeds_in_km/s": 3.06, "highest_sound_speed_in_any_direction_in_km/s": 4.97, "lowest_sound_speed_in_any_direction_in_km/s": 2.62, "acoustic_impedance_of_a_polycrystal_in_MRayl": 36.2, "Debye_temperature_from_the_elastic_constants_in_K": 344, "least_lattice_thermal_conductivity_at_300_K_by_Cahill's_model_in_W/(m_K)": 0.76, "lattice_thermal_conductivity_at_300_K_by_Slack's_formula_in_W/(m_K)": null}, "notes_on_the_results": {"notes": ["Sound, from the elastic constants by VASP's optB86b-vdW: in a polycrystal 4.85 km/s lengthwise and 2.75 in shear, from a bulk modulus of 100 GPa, a shear modulus of 56.5 GPa and a density of 7.45 g/cm³. Its acoustic impedance is 36.2 MRayl.", "The three waves' speeds in km/s are 4.97, 2.89 and 2.62 along a; 4.78, 2.62 and 2.62 along c. Over all directions they range from 2.62 to 4.97.", "Debye temperature: 344 K, from a mean speed of 3.06 km/s, which is over the single crystal's directions and weights the slowest waves most.", "Cahill's model gives 0.76 W/(m K) at 300 K for the conductivity that its lattice would have as a glass, which is roughly the least that it could have.", "In optB86b-vdW it is a metal, whose electrons carry and scatter heat, so Slack's estimate is left out."]}, "run_times": {"this_calculation": ["The learned potential PET-OMat, finite-difference Hessian to precondition DFT's relaxation, 4 runs (5 atoms): 11 to 13 s each on 4 vCPUs (Intel Xeon), summing to 48 s.", "VASP, optB86b-vdW relaxation in a fixed cell for the elastic constants, 4 runs (5 atoms, 16×16×16 k-mesh, 3 steps): 15 to 54 min each on 16 vCPUs, summing to 2.4 h.", "Together these used 38 vCPU-hours."]}}